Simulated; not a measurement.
{"formula": "Ca4CdF10", "space_group": "R-3m", "property": "electric field gradients and quadrupole couplings", "method": {"name": "r²SCAN", "program": "dft", "known_error": "In our tests on 74 crystals, 83 quadrupole couplings of various elements lay typically 10% from the measured ones, and within 25% four times in five, though small ones can be far off."}, "notes": ["The gradients are for atoms at rest. Vzz is the tensor's principal value of largest size. A coupling is the size of eQVzz/h, for the isotope's tabulated quadrupole moment Q (Stone, IAEA, INDC(NDS)-0833, 2021). A site's number counts its element's sites in the structure's order.", "The remaining notes are on the crystal's structure and ground state.", "The gap of a halide in r²SCAN is typically 25 to 35% too narrow, by our tests."], "structure": {"cell": {"a": 3.838, "c": 47.046}, "sites": [["Ca", "6c", 0, 0, 0.2001], ["Ca", "6c", 0, 0, 0.3996], ["Cd", "3a", 0, 0, 0], ["F", "6c", 0, 0, 0.0496], ["F", "6c", 0, 0, 0.15], ["F", "6c", 0, 0, 0.2502], ["F", "6c", 0, 0, 0.3497], ["F", "6c", 0, 0, 0.4498]], "relaxed_in": "r²SCAN", "starting_structure": "a calculated one from the Alexandria database"}, "values": {"sites": {"Ca1": {"Vzz_1e21_V_per_m2": 0.072, "asymmetry": 0.0, "Vzz_axis": "along c (towards a neighbouring F)", "isotope": "43Ca", "quadrupole_coupling_size_MHz": 0.071, "highest_NQR_line_MHz": 0.015}, "Ca2": {"Vzz_1e21_V_per_m2": -0.022, "asymmetry": 0.0, "Vzz_axis": "along c (towards a neighbouring F)", "isotope": "43Ca", "quadrupole_coupling_size_MHz": 0.022, "highest_NQR_line_MHz": 0.005}, "Cd": {"Vzz_1e21_V_per_m2": -0.136, "asymmetry": 0.0}, "F1": {"Vzz_1e21_V_per_m2": 2.27, "asymmetry": 0.0}, "F2": {"Vzz_1e21_V_per_m2": 0.005, "asymmetry": 0.0}, "F3": {"Vzz_1e21_V_per_m2": -0.042, "asymmetry": 0.0}, "F4": {"Vzz_1e21_V_per_m2": -2.08, "asymmetry": 0.0}, "F5": {"Vzz_1e21_V_per_m2": 0.0}}}, "ground_state": {"method": "r²SCAN", "program": "dft", "energy_above_hull_meV_per_atom": 1, "magnetic_order": "none"}, "notes_on_the_results": {"notes": ["At F5, Vzz is under 0.005 in size, and is counted as zero."]}, "run_times": {"this_property": ["r²SCAN single point with electric field gradients (15 atoms, 200 k-points): 5 s on 4 vCPUs (AMD EPYC)."]}}